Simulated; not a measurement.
{"formula": "OsSi", "space_group": "P2_13", "property": "an insulator's gap by GW with its levels iterated, and r²SCAN's screening held", "method": {"name": "evGW₀, starting from the crystal as relaxed in r²SCAN", "program": "VASP 6.6.1; our DFT code", "as_run": ["evGW₀, by VASP on top of our DFT code's G₀W₀, on the structure that r²SCAN relaxed in our DFT code, without spin–orbit coupling or phonons. The levels in G are iterated, while the orbitals and the screening stay r²SCAN's."], "by_quantity": ["band gap, least direct gap: evGW₀"], "in_general": "The quasiparticle levels are put back into the Green's function until they reproduce themselves, while the orbitals and the screening stay r²SCAN's. That suits s and p semiconductors, and fails where r²SCAN's bands are poor. Spin–orbit coupling and phonons are left out. On nine simple solids it missed measured gaps, with phonons' effect removed, by 0.1 eV on average and 0.4 at worst. Our DFT code calculates the first step and VASP the further cycles. Our own scripts extrapolate the first step in plane waves and k-points, add the cycles' change, and interpolate onto denser bands."}, "notes": ["evGW₀, by VASP on top of our DFT code's G₀W₀, on the structure that r²SCAN relaxed in our DFT code, without spin–orbit coupling or phonons. The levels in G are iterated, while the orbitals and the screening stay r²SCAN's.", "Spin–orbit coupling on Os can narrow the gap by tenths of an eV or more where its p or d states form a band edge, above all a degenerate one."], "values": {"band_gap_by_evGW₀_in_eV": 0.83, "least_direct_gap_by_evGW₀_in_eV": 0.89}, "structure": {"cell": {"a": 4.758}, "sites": [["Os", "4a", 0.1264, 0.1264, 0.1264], ["Si", "4a", 0.4145, 0.4145, 0.4145]], "relaxed_in": "r²SCAN", "starting_structure": "a measured one from the Crystallography Open Database"}, "notes_on_the_results": {"notes": ["Band gap by evGW₀: 0.83 eV, indirect, from a point near k = (0.29, 0, 0) to a point near k = (0.4, 0.04, 0). At their nearest, the two edges' k-points lie 0.15 Å⁻¹ apart. The least direct gap is 0.89 eV, at a point near k = (0.35, 0, 0). Other k-points, in another valley or along a flat band, lie so near an edge in energy that whether the gap is direct is too close to tell. Here k is in the reciprocal axes of the conventional cell.", "Between the two edge states r²SCAN gives a gap of 0.61 eV, one step of GW from it gives 0.79 and evGW₀ gives 0.83.", "One step keeps only the share Z of the correction, 0.78 at the top and 0.76 at the bottom, and iterating the levels restores part of the rest.", "Convergence: the first step is our DFT code's, extrapolated in its k-mesh and basis, with a remainder that is fitted to higher cutoffs in small cells. What the cycles add to it is VASP's, on 16 k-points with the screening cut off at 100 eV. The numerical error is about ±0.09 eV, its largest part from the first step's extrapolations."], "on_the_method": {"caveats": ["The numerical error is about ±0.09 eV, its largest part from the first step's extrapolations."], "uncertainty_of_the_calculation": {"band gap": "0.09 eV"}}}, "run_times": {"this_calculation": ["Our DFT code, G₀W₀@r²SCAN quasiparticle energies with their ground state, 6 runs (8 atoms): from 14 s (4 k-points, 285 bands, 100 eV screening cutoff) to 5.4 min (4 k-points, 1,996 bands, 400 eV screening cutoff) on 4 vCPUs, summing to 17 min."]}}